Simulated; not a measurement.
{"formula": "Ta5W4Cr", "space_group": "P4/mmm", "property": "Bader charges", "method": {"name": "r²SCAN, with Bader's analysis of the density", "program": "our DFT code", "known_error": "In our tests on over 100 crystals, our DFT code's and VASP's mean charges of an element differed by 0.01 e in the median, and by about 0.3 e at most, in perchlorates, where our DFT code's match a calculation with all the electrons."}, "notes": ["Sites are numbered by element in the order of the structure's list, and are given only where an element's atoms differ by 0.05 e or more.", "A Bader charge is not an oxidation state: in a salt it's usually smaller, and in an alloy it also counts how the atoms share the space.", "Our own script averages the atoms' charges, and gives any maximum of the density on a bond between two like atoms of a non-metal or metalloid to those atoms.", "Electrons between the atoms, as in an electride, count as an atom's unless the density has a maximum there.", "The values leave out spin–orbit coupling.", "The remaining notes are on the crystal's structure and ground state.", "r²SCAN puts the magnetic metals Cr, Fe and Co too low in energy beside many of their compounds, so one that has been made can seem unstable, most of all where that element is among its competing phases.", "r²SCAN can give a metal moments that are too large, or that the real one lacks, and can choose the wrong order."], "caution": "The crystal's structure or ground state is in some doubt; see the notes after the results.", "structure": {"cell": {"a": 3.205, "c": 16.025}, "sites": [["Ta", "1a", 0, 0, 0], ["Ta", "2g", 0, 0, 0.2029], ["Ta", "2g", 0, 0, 0.4051], ["W", "2h", 0.5, 0.5, 0.1013], ["W", "2h", 0.5, 0.5, 0.3042], ["Cr", "1d", 0.5, 0.5, 0.5]], "relaxed_in": "r²SCAN", "starting_structure": "a calculated one from the Alexandria database"}, "values": {"mean_charges_e": {"Ta": 0.62, "W": -0.73, "Cr": -0.21}, "charges_of_unlike_sites_e": {"Ta1": 0.7, "Ta2": 0.69, "Ta3": 0.52, "W1": -0.69, "W2": -0.76}, "mean_basin_volumes_Å3": {"Ta": 15.1, "W": 18.9, "Cr": 13.8}}, "ground_state": {"method": "r²SCAN", "program": "our DFT code", "energy_above_hull_meV_per_atom": 39, "magnetic_order": "ferromagnetic", "kind_of_order_is_decided_in_this_method": false}, "notes_on_the_results": {"notes": ["The remaining notes are on the crystal's structure and ground state.", "The magnetic order is undecided, since the lowest states are too close to rank with confidence."]}, "run_times": {"this_property": ["Our DFT code, r²SCAN single point with Bader charges (10 atoms, 512 k-points, spin-polarised): 2.0 min on 4 vCPUs (AMD EPYC)."]}}